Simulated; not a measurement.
{"fragment": "SiH3CH3", "formula": "SiCH6", "face": "TaSi₂(10-12)", "about": "Part of a network of reactions for the thermal atomic layer deposition of TaSi2 on itself. The slab was cut from the crystal at rev-vdW-DF2's lattice (a = 4.800, c = 6.586 Å), and is 7.6 Å thick, with its lowest 52% of atoms held and Si outermost. In rev-vdW-DF2 it had the lowest surface energy of 24 endings of 6 low-index faces that aren't polar, each in its smallest cell, at chemical potentials midway between those of the film's equilibria with its two neighbouring solids. In rev-vdW-DF2's tests of this slab with Cl, CO and an adatom, a finer k-mesh than the energies' moved an energy of adsorption by up to 0.009 eV (0.6%), a wider cell (where the site was the same) by 0.01 eV (0.7%), and more held layers by 0.06 eV (3.8%), where the percentages are of those energies' mean size.", "method": "Plane-wave PAW DFT. rev-vdW-DF2 made the structures and vibrations, from starts that learned potentials proposed, and r²SCAN+rVV10, optB88-vdW and RPBE are single points on those structures. optB88-vdW is close kin to rev-vdW-DF2, so their agreement shows little, and RPBE has no dispersion, so it binds large fragments too weakly. A star marks what is adsorbed. Each fragment is alone in its cell on a clean face, where a film that grows is crowded and rough. Energies are electronic, with no zero-point energy unless they say so. The slab is Ta27Si60, with its lowest 45 atoms held, in a cell of 1.53 nm² by 25 Å, with a dipole correction. Its k-mesh is 2×2 shifted for structures and 3×3 shifted for energies, which are extrapolated from a Gaussian smearing of 0.2 eV. Each energy had a search for lower electronic states. rev-vdW-DF2's also tested for a magnet, and the other methods have spin only where it found one. Free molecules and solids were relaxed in rev-vdW-DF2 too, in cells and meshes of their own, and each method has one cutoff for them and the slab. Atoms count as bonded within 1.22 times the sum of their covalent radii plus 0.1 Å, and hollows of different stacking aren't told apart. Wavenumbers are with the slab held still, so by the reduced mass the stretch of a bond to one of its atoms is too low, by up to about half where that atom is much the lighter.", "search": "The learned potential PET-MAD relaxed 40 starts, which were made by bringing the free molecule down onto the face, and as that could put its centre on the slab, 24 more that were docked. It then tried 16 changes to the lowest. Another learned potential relaxed 96 more starts. DFT relaxed 5 of the proposed structures.", "known_errors": ["Against 9 binding energies of H, O and small molecules on Ru, Rh and Ir, derived from measurements, the mean absolute error was 0.33 eV (29% of the mean size) in rev-vdW-DF2, 0.49 (43%) in r²SCAN+rVV10, 0.33 (29%) in optB88-vdW and 0.29 (25%) in RPBE. In rev-vdW-DF2, all of them were too strong. RPBE's error is mostly that of NH₃ and two alkanes, which it binds too weakly or not at all. In rev-vdW-DF2, 7 differences between them of over 0.2 eV (0.61 on average) were 25% off, and 100% had the right sign. So rev-vdW-DF2 missed our pass mark (0.2 eV and 25%, with differences under 50% off and 85% right in sign). Trends between faces are barely tested. No measured case had a halogen, a precursor or a large ligand, or was on Mo or a compound.", "A random 75 early fragments were searched again, about three times as hard and from another seed. In rev-vdW-DF2 that found a state over 0.1 eV lower (3% of a mean formation energy) in 6 of them, by at most 0.8 eV. The larger ones among them had had about 50 to 65 starts on PET-MAD, where later ones have 112."], "run_times": ["a search for a fragment's poses with the learned potential PET-MAD (95 atoms): 370 s on 16 vCPUs (AMD EPYC).", "relaxations with a learned potential, and not DFT (95 atoms): 10 s on one shared H100.", "rev-vdW-DF2 relaxation of a slab, 6 runs (87 to 95 atoms): 36 to 1,539 s each on 16 vCPUs (AMD EPYC, Intel Xeon).", "rev-vdW-DF2 single point on a slab, with a search for lower electronic states, 2 runs (87 atoms): 24 to 328 s each on 16 vCPUs (AMD EPYC).", "r²SCAN+rVV10 single point on a slab, with a search for lower electronic states (87 atoms): 135 s on 16 vCPUs (AMD EPYC).", "optB88-vdW single point on a slab, with a search for lower electronic states (87 atoms): 43 s on 16 vCPUs (AMD EPYC).", "RPBE single point on a slab, with a search for lower electronic states (87 atoms): 48 s on 16 vCPUs (AMD EPYC)."]}